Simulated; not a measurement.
{"formula": "YPTeSe3", "space_group": "P-1", "property": "relaxed structure and formation energy", "method": {"name": "r²SCAN+rVV10", "program": "dft", "known_error": "On layered crystals in our tests, it missed measured formation enthalpies by 0.08 eV per atom and volumes by 1.9% on average. Its competing phases and elements may have used any of our builds. Put on one zero, their energies agreed within 0.13 meV per atom in nine of ten, but about one magnetic run in fifty ended in another state."}, "notes": ["A learned potential took the relaxation's first steps, and DFT finished it. No distortion of lower symmetry was looked for, except any that an order of spins or orbitals brings, so the crystal may be unstable against one.", "The values with spin–orbit coupling rest on a further run, with no atom moved. All the others leave it out.", "The hull is built from a list of measured and predicted phases of these elements, in the same method. Most of those were relaxed by a learned potential and then loosely by DFT, which in a few left the potential's cell as it was.", "In our tests the cohesive energies of 22 transition metals missed by 0.4 eV per atom on average, and a compound carries its elements' errors in proportion.", "A label such as Se1 counts that element's sites, in the structure's order.", "Our list of phases has no other structure of this formula, so none was compared.", "Without spin–orbit coupling, a narrow gap in r²SCAN+rVV10 of a compound of Sb, Te, Hg or Tl can be too wide as well as too narrow."], "values": {"formation_energy_eV_per_atom": -0.888, "energy_above_hull_meV_per_atom": 74, "cohesive_energy_eV_per_atom": 3.97, "band_gap_eV": 0.79, "gap_is_direct": false, "least_direct_gap_eV": 0.94, "density_g_per_cm3": 4.86, "volume_Å3_per_atom": 27.58, "magnetic_order": "none", "formation_energy_with_spin_orbit_eV_per_atom": -0.886, "band_gap_with_spin_orbit_eV": 0.76, "least_direct_gap_with_spin_orbit_eV": 0.92, "dimensions_of_bonding": 2, "is_polar": false, "nearest_neighbours_Å": {"P–Se": 2.17, "P–Te": 2.47, "Y–Se": 2.87}, "neighbours": {"Y": "5 Se at 2.87 to 3.01 Å and 3 Te (1 at 3.14, 1 at 3.45 and 1 at 3.89 Å) [1 more Te at 4.20 Å]", "P": "3 Se (1 at 2.17 and 2 at 2.23 Å) and 1 Te at 2.47 Å", "Te": "1 P at 2.47 Å and 3 Y (1 at 3.14, 1 at 3.45 and 1 at 3.89 Å)", "Se1": "1 P at 2.23 Å and 2 Y at 2.91 and 2.96 Å", "Se2": "1 P at 2.23 Å and 2 Y at 2.94 and 3.01 Å", "Se3": "1 P at 2.17 Å and 1 Y at 2.87 Å"}, "shortest_distances_of_other_pairs_Å": {"Y–P": 3.48}, "lowest_mixture_of_other_formulas": [{"formula": "YPSe4", "space_group": "P2_1/c", "share_of_atoms": 0.529, "formation_energy_eV_per_atom": -0.992, "structure_is_by_analogy": true}, {"formula": "Y8Se15", "space_group": "Amm2", "share_of_atoms": 0.226, "formation_energy_eV_per_atom": -1.936, "structure_is_by_analogy": true}, {"formula": "Te", "share_of_atoms": 0.167}, {"formula": "P", "share_of_atoms": 0.078}], "energy_above_that_mixture_meV_per_atom": 74}, "structure": {"cell": {"a": 6.779, "b": 6.881, "c": 7.113, "alpha": 88.6, "beta": 86.75, "gamma": 87.97}, "sites": [["Y", "2i", 0.1996, 0.2322, 0.068], ["P", "2i", 0.3016, 0.7512, 0.7922], ["Te", "2i", 0.3738, 0.7588, 0.1279], ["Se", "2i", 0.0984, 0.0066, 0.7401], ["Se", "2i", 0.1019, 0.5073, 0.7487], ["Se", "2i", 0.4318, 0.2539, 0.3919]], "relaxed_in": "r²SCAN+rVV10", "before_relaxation": {"source": "a calculated one from the Open Quantum Materials Database", "space_group": "P-1", "cell": {"a": 6.818, "b": 6.986, "c": 7.721, "alpha": 88.07, "beta": 87.14, "gamma": 86.31}, "sites": [["Y", "2i", 0.1962, 0.2246, 0.0599], ["P", "2i", 0.3031, 0.753, 0.8061], ["Te", "2i", 0.3733, 0.768, 0.1172], ["Se", "2i", 0.0915, 0.0085, 0.7544], ["Se", "2i", 0.1071, 0.5112, 0.7669], ["Se", "2i", 0.4266, 0.2552, 0.3604]]}}, "notes_on_the_results": {"notes": ["Through its 5 Se, Y shares edges with 2 Y and 1 P, and corners with 3 P. Through its 3 Se, P shares an edge with 1 Y, and corners with 3 Y. That count leaves out Te.", "The strongest bonds, judged by their lengths, form layers, and the shortest contact between those is Se–Se at 3.68 Å.", "The formation energy is relative to hcp Y (ferromagnetic in r²SCAN+rVV10, unlike the real metal; the moments lower that metal by about 40 meV per Y atom), black P (measured enthalpies usually start from red P or else from white P, which lies higher), trigonal Te and trigonal Se.", "No moments survive from a start with parallel spins.", "The band gap is indirect, from Γ to a point near k = (0.1, 0.04, 0.37). The least direct gap lies at a point near k = (0.05, 0.01, 0.24). Here k is in the reciprocal axes of the conventional cell."]}, "run_times": {"relaxation_and_ground_state": ["The learned potential PET-MAD, first guess at the structure, which DFT may not use (12 atoms): 25 s on 4 vCPUs (AMD EPYC).", "r²SCAN+rVV10 single point, 2 runs (12 atoms): 11 s (36 k-points, spin-polarised) and 15 s (128 k-points) on 16 vCPUs (AMD EPYC).", "r²SCAN+rVV10 single point (12 atoms, 36 k-points): 14 s on 4 vCPUs (AMD EPYC).", "r²SCAN+rVV10 relaxation, 2 runs (12 atoms): 15 s (128 k-points, 2 steps) and 84 s (54 k-points, 9 steps) on 16 vCPUs (AMD EPYC).", "r²SCAN+rVV10 single point with band energies, 3 runs (12 atoms, 90 k-points): from 11 s (bands at 37 k-points) to 28 s (bands at 30 k-points) on 16 vCPUs (AMD EPYC), summing to 57 s.", "r²SCAN+rVV10+SOC single point with band energies (12 atoms, 36 k-points, bands at 16 k-points): 20 s on 16 vCPUs (AMD EPYC).", "Together these used 56 vCPU-minutes."]}}